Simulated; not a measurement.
{"formula": "Ti3Ni2Si4", "space_group": "C2/m", "property": "band gap", "method": {"name": "HSE06, without phonons or spin–orbit coupling", "program": "dft", "known_error": "In our tests HSE06 closed several narrow gaps, of up to 0.3 eV, and an optical one of 0.75 eV. A zero can also be false where the real crystal has a lower symmetry."}, "values": {"band_gap_eV": 0.0}, "structure": {"cell": {"a": 9.265, "b": 3.838, "c": 7.352, "beta": 111.32}, "sites": [["Ti", "2a", 0, 0, 0], ["Ti", "4i", 0.3679, 0, 0.3092], ["Ni", "4i", 0.3319, 0, 0.6663], ["Si", "4i", 0.0879, 0, 0.4111], ["Si", "4i", 0.2818, 0, 0.9332]], "relaxed_in": "r²SCAN", "starting_structure": "a calculated one from the Alexandria database"}, "ground_state": {"method": "r²SCAN", "program": "dft", "energy_above_hull_meV_per_atom": 59, "band_gap_eV": 0.0, "magnetic_order": "none"}, "run_times": {"this_property": ["HSE06 single point with band energies (9 atoms, 144 k-points, bands at 13 k-points): 27 s on 16 vCPUs (AMD EPYC)."]}}